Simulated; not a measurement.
{"title": "Co-reactant's ligand exchange, on hydroxylated monoclinic HfO₂(001), with 7.6 bridging OH per nm²: first Ti(OiPr)₄ binds at O–H and loses OiPr as iPrOH; and in this step H₂O replaces the grafted group's OiPr with OH, releasing iPrOH", "sort": "co-reactant's ligand exchange", "process": "Steps of this sort occur in a co-reactant's half-cycle of atomic layer deposition. These molecules and this surface are one of many combinations that were calculated for comparison, and need not be a working process.", "equation": "O–Ti(OiPr)₃* + H₂O → O–Ti(OH)(OiPr)₂* + iPrOH", "notation": "A star marks what is bound to the surface. The atoms before a grafted atom count the surface's hydrogens that its ligands have taken, and it may be bonded to more. OiPr is isopropoxo.", "surface": "hydroxylated monoclinic HfO₂(001), with 7.6 bridging OH per nm², carrying the product of O–H* + Ti(OiPr)₄ → O–Ti(OiPr)₃* + iPrOH. Its Ti atom is bonded to two O and one OH of the face's own", "molecules": ["Ti(OiPr)₄, tetraisopropoxotitanium (TTIP)", "H₂O, water", "iPrOH, isopropanol"], "series": [{"series": "on several surfaces: first Ti(OiPr)₄ binds at X–H and loses OiPr as iPrOH; and in this step H₂O replaces the grafted group's OiPr with OH, releasing iPrOH", "what_changes": "the surface", "here": "hydroxylated monoclinic HfO₂(001), with 7.6 bridging OH per nm²"}, {"series": "on hydroxylated monoclinic HfO₂(001), with 7.6 bridging OH per nm²: first TiL₄ binds at O–H and loses L as HL; and in this step H₂O replaces the grafted group's L with OH, releasing HL", "what_changes": "the ligand L", "here": "OiPr"}], "method": {"slab": "The slab was cut from the bulk crystal, with 4 trilayers, of which the lowest is held. Water was split on it, at places that were sought with the learned potential PET-MAD and ranked in r²SCAN+rVV10. Its back has the same ending, which is held too. The cell has r²SCAN+rVV10's own lattice constants. For this record DFT relaxed all but the 36 held atoms of the slab's 153 (Hf₃₂TiC₉H₃₆O₇₅), in a periodic cell of 10.18 by 10.37 Å at 90° (1.06 nm²) that is 30 Å high. Any DFT that went into making the slab beforehand, as for its lattice constants, was done in our DFT code, another plane-wave PAW code.", "dft": "Plane-wave PAW DFT in VASP 6.6.1, with a cutoff of 500 eV, the Γ point alone, Gaussian smearing of 0.01 eV and a dipole correction. Each gas is one molecule in a box, at the same cutoff. The PAW datasets are VASP's C_GW_new, H_GW, Hf_sv_GW, O_GW_new and Ti_sv_GW, whose projectors are applied in real space on slabs. Structures were converged on r²SCAN+rVV10's own forces, to 0.03 eV/Å unless a doubt says otherwise, by our optimiser, in which a learned potential only chooses the next point. Each energy is then a single point from a fresh start, with its total moment held at a whole number. Where a closed shell on a slab had orbitals that polarise easily, or a narrow gap, a start with opposed moments was tried too, and a triplet if that won, if the gap was narrow or, in r²SCAN+rVV10, if one atom had filled and empty levels close together. A molecule with a small gap was tried at other total moments. Other methods began from r²SCAN+rVV10's moments, and on a slab kept an open shell's total. The lowest state is given, and that search can miss a lower one. The values in HSE06-D3(BJ), rev-vdW-DF2 and RPBE are such single points on r²SCAN+rVV10's structures, and not those methods' own minima or saddles. RPBE has no dispersion term, so can put a state that dispersion binds, as it does a large adsorbed molecule, far too high. Short launches in RPBE start each run, seed its spins, and print the charges of r²SCAN+rVV10's orbitals, which they then hold still. Their energies and forces, of which VASP can warn, aren't used.", "search": "Paths were searched with the potential PET-MAD (PET-MAD-S 1.6, learned from r²SCAN without spin), with D3(BJ) added. From 10 choices of reacting atoms it relaxed 195 poses with the bonds half made, tried to climb from 33 of them to saddles, and drove the bonds from 20 other starts, and found 30 paths, repeats included. The choices were of these sorts: at the grafted Ti, with the molecule's hydrogen going straight to the OiPr; at the grafted Ti, with the molecule's proton passed on by an OH bonded to two Hf; at the grafted Ti, with the molecule's proton passed on by an OH bonded to two Hf and one Ti. A second learned potential made 173 further searches for saddles and relaxed 200 poses of the adsorbed gas. The path that is given began as the second potential's proposal. 6 of the lowest paths were then tried in DFT. The record gives one that runs downhill from the gas if there is one, and otherwise the lowest, preferring those without side reactions. Each saddle has a negative curvature in DFT, and was followed down on both sides. A lower path, or another reaction altogether, may exist. Any barrier between the gas and the path's start wasn't searched for in DFT.", "zero_point_terms": "They are harmonic, from the vibrations of 15 atoms at and around the reacting bonds, with all the others held. Each is for r²SCAN+rVV10's own states, and needn't suit a method whose value is between others. None is given for a value whose free molecule isn't wholly among those atoms. DFT's are from central differences of 0.03 Å, which soften the turning of an X–H, so that a free H₂'s or HF's reads up to about 200i cm⁻¹. "}, "known_errors": ["This sort of step missed our check against measurements. Against 4 measured apparent activation energies, of silanes with silica's OH and of water with Al–CH₃, with zero-point terms added, r²SCAN+rVV10 was off by 0.27 eV on average (31% of their mean size), and too low in 2. On the same structures the error was 0.26 eV (30%) in HSE06-D3(BJ), 0.28 eV (33%) in rev-vdW-DF2, 0.48 eV (56%) in RPBE. Of 5 differences over 0.3 eV between those cases, r²SCAN+rVV10 had the right sign in 3, and was off by 0.45 eV (55%) on average. One reference was measured in supercritical CO₂, and one is our slope through two measured rates. No barrier of a metal precursor, or on a nitride, was checked. As a rough test of energies, one molecule's ligand exchanges in r²SCAN+rVV10 released this share of a whole cycle's measured heat, which includes the film's condensation: 72% for Al₂O₃. These checks, and any counts of repeated searches, are from calculations in our DFT code, another code. On our DFT code's structures for 81 cases, VASP's barriers and energies differed from that code's by a mean 0.016 eV in r²SCAN+rVV10 (1.4% of their mean size), by 0.009 eV or less in HSE06-D3(BJ) and RPBE (under 1%), and by 0.031 eV in rev-vdW-DF2 (3%). In the 38 quickest of 64 cases that were repeated whole, r²SCAN+rVV10's values differed by a median 0.013 eV (1%). But three of those searches ended with another path or site, and had values up to fourfold, or 1.5 eV, apart.", "In 97 random steps of this kind, searched with one potential, a second search with twice the tries found a path more than 0.1 eV lower, or one with no barrier, in 16, where barriers averaged 0.9 eV. Three slower ones hadn't ended, and neither search can find a mechanism that wasn't among its routes.", "In our DFT code, a finer k-mesh moved barriers and reaction energies by under 0.01 eV on average (under 1%), and by 0.17 eV at most.", "Energies are electronic ones, extrapolated to no smearing, with no zero-point, thermal or entropy terms and no spin–orbit coupling. They hold for this slab and coverage, and the slab's size wasn't varied for this case."], "doubts": ["Some of these results are doubtful; see the notes after them."], "reacting_bonds": {"site_and_mechanism": "at the grafted Ti, with the molecule's proton passed on by an OH bonded to two Hf and one Ti", "bonds_to_form": ["Ti120–O154", "H155–O112", "H117–O124"], "bonds_to_break": ["O154–H155", "O112–H117"], "bonds_free_to_break_or_stay": ["Ti120–O124"]}, "outcome": "6 saddles were found on the path. The path's largest rise is from the adsorbed complex to the products apart.", "values": [{"quantity": "barrier", "definition": "The energy of saddle 6 less that of the adsorbed complex. It's the path's largest rise from a minimum to a later saddle. The path itself starts 0.15 eV above the latter, and no barrier between those two was calculated. In HSE06-D3(BJ), another of the path's saddles or minima gives a larger value, which is the one given.", "eV": {"r²SCAN+rVV10": 0.9, "HSE06-D3(BJ)": 0.89, "rev-vdW-DF2": 0.87, "RPBE": 0.98}, "agreement": "The slab's 3 methods with dispersion span 0.03 eV, or 3% of r²SCAN+rVV10's value.", "zero_point_term_to_add_eV": {"r²SCAN+rVV10": -0.09}}, {"quantity": "saddle's energy from the gas", "definition": "The energy of saddle 6 less that of the reactants apart. It's negative where the saddle lies below the gas's level.", "eV": {"r²SCAN+rVV10": -0.16, "HSE06-D3(BJ)": 0.0, "rev-vdW-DF2": -0.02, "RPBE": 0.65}, "agreement": "The slab's 3 methods with dispersion span 0.16 eV, or 100% of r²SCAN+rVV10's value. RPBE, without dispersion, has the opposite sign to r²SCAN+rVV10.", "zero_point_term_to_add_eV": {"r²SCAN+rVV10": 0.03}}, {"quantity": "reverse barrier", "definition": "The energy of saddle 1 less that of intermediate 3. It's the largest such rise on the way back from the path's end.", "eV": {"r²SCAN+rVV10": 0.77, "HSE06-D3(BJ)": 0.82, "rev-vdW-DF2": 0.74, "RPBE": 0.73}, "agreement": "The slab's 3 methods with dispersion span 0.08 eV, or 10% of r²SCAN+rVV10's value.", "zero_point_term_to_add_eV": {"r²SCAN+rVV10": -0.14}}, {"quantity": "largest rise", "definition": "Each method's own largest rise from one state to a later one, between the reactants and the products, among the states that it calculated. In r²SCAN+rVV10 it's from the adsorbed complex to the products apart.", "eV": {"r²SCAN+rVV10": 1.48, "HSE06-D3(BJ)": 1.38, "rev-vdW-DF2": 1.31, "RPBE": 0.98}, "agreement": "The slab's 3 methods with dispersion span 0.17 eV, or 11% of r²SCAN+rVV10's value."}, {"quantity": "adsorption energy", "definition": "The energy of the adsorbed complex less that of the reactants apart. It's negative where the gas binds, before it reacts. Only places near the reacting sites were searched.", "eV": {"r²SCAN+rVV10": -1.05, "HSE06-D3(BJ)": -0.88, "rev-vdW-DF2": -0.89, "RPBE": -0.33}, "agreement": "The slab's 3 methods with dispersion agree on the sign, and span 0.17 eV, or 16% of r²SCAN+rVV10's value. RPBE, without dispersion, has the same sign as r²SCAN+rVV10.", "zero_point_term_to_add_eV": {"r²SCAN+rVV10": 0.11}}, {"quantity": "reaction energy", "definition": "The energy of the products apart less that of the reactants apart. It's negative where the step releases energy. The surface after was relaxed from this path's end, and may not be in its lowest form.", "eV": {"r²SCAN+rVV10": 0.42, "HSE06-D3(BJ)": 0.49, "rev-vdW-DF2": 0.42, "RPBE": -0.16}, "agreement": "The slab's 3 methods with dispersion agree on the sign, and span 0.07 eV, or 17% of r²SCAN+rVV10's value. RPBE, without dispersion, has the opposite sign to r²SCAN+rVV10."}, {"quantity": "reaction energy to the lowest product found", "definition": "The same equation's energy, to the lowest product of a separate search over sites and conformers, which a learned potential proposed and DFT relaxed. No path to that product was calculated. This case's series take this value. Its route or site, before it relaxed: at the grafted Ti, with the molecule's proton passed on by an OH bonded to two Hf. In it Hf98 is bonded to O107, O92, O103, O86, O113, O154 and O83; O114 is bonded to H155, Hf99 and Hf96; Ti120 is bonded to O124, O135, O154, O103, O112 and O108; O154 is bonded to H156, Ti120 and Hf98; H155 is bonded to O114.", "eV": {"r²SCAN+rVV10": 0.29, "HSE06-D3(BJ)": 0.32, "rev-vdW-DF2": 0.27, "RPBE": -0.52}, "agreement": "The slab's 3 methods with dispersion agree on the sign, and span 0.05 eV, or 17% of r²SCAN+rVV10's value. RPBE, without dispersion, has the opposite sign to r²SCAN+rVV10."}, {"quantity": "reaction energy before anything leaves", "definition": "The energy of the path's end less that of the reactants apart.", "eV": {"r²SCAN+rVV10": -0.78, "HSE06-D3(BJ)": -0.63, "rev-vdW-DF2": -0.6, "RPBE": 0.03}, "agreement": "The slab's 3 methods with dispersion agree on the sign, and span 0.18 eV, or 23% of r²SCAN+rVV10's value.", "zero_point_term_to_add_eV": {"r²SCAN+rVV10": 0.11}}, {"quantity": "desorption energy of what leaves", "definition": "The energy of the products apart less that of the path's end. It includes the surface's relaxation afterwards, and no barrier to it was searched for.", "eV": {"r²SCAN+rVV10": 1.21, "HSE06-D3(BJ)": 1.12, "rev-vdW-DF2": 1.01, "RPBE": -0.18}, "agreement": "The slab's 3 methods with dispersion agree on the sign, and span 0.20 eV, or 17% of r²SCAN+rVV10's value. RPBE, without dispersion, has the opposite sign to r²SCAN+rVV10."}], "rate_constants": {"about": "log₁₀ of rates in s⁻¹ over one saddle at one site, by harmonic transition-state theory. Each takes its method's energies, and r²SCAN+rVV10's quantum vibrations of the atoms that the zero-point terms cover, with those under 50 cm⁻¹ raised to that. The spread is that of the methods with dispersion. It isn't the whole error, since tunnelling, other paths, anharmonic motion and the other atoms' entropy are left out. None is given where a barrier is too low for the theory, or from a molecule that the method binds by under 3kT. They haven't been checked against measurements, and aren't rates of growth or etching.", "tables": [{"of": "From the gas over saddle 6. It's for a free site and an ideal gas at 1 Torr, and holds while adsorbed molecules mostly desorb again. None is given where they would mostly fill the site. The products lie above this saddle, so the whole step can be far slower.", "rates": [{"celsius": 100, "log10_per_second": {"r²SCAN+rVV10": null, "HSE06-D3(BJ)": 1.9, "rev-vdW-DF2": null, "RPBE": -7.0}}, {"celsius": 200, "log10_per_second": {"r²SCAN+rVV10": 3.5, "HSE06-D3(BJ)": 1.8, "rev-vdW-DF2": 2.0, "RPBE": -5.2}, "spread_in_decades": 1.7}, {"celsius": 300, "log10_per_second": {"r²SCAN+rVV10": 3.2, "HSE06-D3(BJ)": 1.8, "rev-vdW-DF2": 2.0, "RPBE": -3.9}, "spread_in_decades": 1.4}, {"celsius": 400, "log10_per_second": {"r²SCAN+rVV10": 3.0, "HSE06-D3(BJ)": 1.8, "rev-vdW-DF2": 1.9, "RPBE": -3.1}, "spread_in_decades": 1.2}]}, {"of": "From the adsorbed complex over saddle 6. The molecule can desorb instead, so this doesn't rank gases by how readily they react. The products lie above this saddle, so the whole step can be far slower.", "rates": [{"celsius": 100, "log10_per_second": {"r²SCAN+rVV10": 1.7, "HSE06-D3(BJ)": 2.0, "rev-vdW-DF2": 2.1, "RPBE": 0.5}, "spread_in_decades": 0.4}, {"celsius": 200, "log10_per_second": {"r²SCAN+rVV10": 4.0, "HSE06-D3(BJ)": 4.2, "rev-vdW-DF2": 4.3, "RPBE": 3.1}, "spread_in_decades": 0.3}, {"celsius": 300, "log10_per_second": {"r²SCAN+rVV10": 5.5, "HSE06-D3(BJ)": 5.7, "rev-vdW-DF2": 5.8, "RPBE": 4.8}, "spread_in_decades": 0.3}, {"celsius": 400, "log10_per_second": {"r²SCAN+rVV10": 6.6, "HSE06-D3(BJ)": 6.7, "rev-vdW-DF2": 6.8, "RPBE": 5.9}, "spread_in_decades": 0.2}]}, {"of": "Backwards from intermediate 3 over saddle 1. The molecule can desorb instead, so this doesn't rank gases by how readily they react.", "rates": [{"celsius": 100, "log10_per_second": {"r²SCAN+rVV10": 4.2, "HSE06-D3(BJ)": 3.4, "rev-vdW-DF2": 4.5, "RPBE": null}, "spread_in_decades": 1.1}, {"celsius": 200, "log10_per_second": {"r²SCAN+rVV10": 6.0, "HSE06-D3(BJ)": 5.4, "rev-vdW-DF2": 6.3, "RPBE": null}, "spread_in_decades": 0.9}, {"celsius": 300, "log10_per_second": {"r²SCAN+rVV10": 7.2, "HSE06-D3(BJ)": 6.8, "rev-vdW-DF2": 7.4, "RPBE": null}, "spread_in_decades": 0.6}, {"celsius": 400, "log10_per_second": {"r²SCAN+rVV10": 8.1, "HSE06-D3(BJ)": 7.7, "rev-vdW-DF2": 8.3, "RPBE": null}, "spread_in_decades": 0.6}]}]}, "notes": ["Where two minima follow each other on the path, the saddle between them wasn't located. They can differ in conformation or in bonding.", "HSE06-D3(BJ)'s exact exchange is on VASP's coarser grid (PRECFOCK = Fast). "], "states": {"about": "All of these are r²SCAN+rVV10's, unless a key names another method. An atom's number is its place in the cell, and a bonded neighbour is any atom within about 1.3 times the sum of the covalent radii, which at a saddle can be a mere contact. Energies count from the surface before the step, with any arriving gas far away. An imaginary wavenumber is from DFT's curvature along a direction that the optimiser's model gave, so its size is roughly a lower limit. Stiff vibrations are the harmonic ones above 1300 cm⁻¹, of the atoms around the reacting bonds alone. A slab's gap and edges are those of the whole thin slab at its k-points, surface states and underside included, so they aren't the material's own. Where a molecule has no bound empty level, its LUMO is a state of its box. The dipole is the whole cell's, and is positive where its positive end is on top. Bader's charges are from VASP's smooth valence density, in basins that critic2 found, and in tests lay up to 0.23 e from those of our DFT code (about 6% of Si's, and 10% of H's). ", "in_order": [{"state": "the surface before the step", "is": "a minimum", "lengths_Å": {"H117–O124": 2.92, "O112–H117": 0.96, "Ti120–O124": 1.83}, "stiff_vibrations_per_cm": [1329, 2947, 3759], "bonded_neighbours_Å": {"O112": "H117 0.96, Ti120 2.11, Hf97 2.18, Hf93 2.32", "H117": "O112 0.96", "Ti120": "O135 1.82, O124 1.83, O146 1.95, O103 1.99, O112 2.11, O108 2.16", "O124": "C122 1.41, Ti120 1.83"}, "bader_charges_e": {"O112": -1.32, "H117": 0.64, "Ti120": 2.31, "O124": -1.15}, "gap_eV": {"r²SCAN+rVV10": 4.04, "HSE06-D3(BJ)": 5.36}, "band_edges_from_the_vacuum_eV": {"r²SCAN+rVV10": {"highest_filled": -6.17, "lowest_empty": -2.14}, "HSE06-D3(BJ)": {"highest_filled": -6.94, "lowest_empty": -1.58}}, "dipole_e_Å": 0.41}, {"state": "the arriving gas", "is": "a molecule of H₂O", "lengths_Å": {"O154–H155": 0.96}, "stiff_vibrations_per_cm": [1629, 3778, 3882], "bonded_neighbours_Å": {"O154": "H155 0.96, H156 0.96", "H155": "O154 0.96"}, "bader_charges_e": {"O154": -1.25, "H155": 0.62}, "homo_lumo_gap_eV": {"r²SCAN+rVV10": 7.19, "HSE06-D3(BJ)": 7.95}}, {"state": "the adsorbed complex", "is": "a minimum off the path, the lowest that was found with the gas whole, which may lie at another site", "energy_eV": -1.05, "lengths_Å": {"O154–H155": 0.97, "O154–Hf99": 2.37, "H156–O124": 1.82}, "stiff_vibrations_per_cm": [1305, 1345, 1625, 2994, 3189, 3723, 3741], "bonded_neighbours_Å": {"Hf99": "O106 1.99, O90 2.04, O88 2.10, O114 2.16, O101 2.19, O81 2.23, O154 2.37", "O124": "C122 1.43, Ti120 1.91", "O154": "H155 0.97, H156 0.99, Hf99 2.37", "H155": "O154 0.97", "H156": "O154 0.99"}, "bader_charges_e": {"Hf99": 2.64, "O124": -1.16, "O154": -1.31, "H155": 0.65, "H156": 0.68, "sum over the atoms from the gas": 0.01}, "gap_eV": {"r²SCAN+rVV10": 4.0, "HSE06-D3(BJ)": 5.32}, "dipole_e_Å": 0.57, "other_bonds_since_the_reactants": "Hf99–O154 formed"}, {"state": "the path's start", "is": "a minimum", "energy_eV": -0.9, "lengths_Å": {"Ti120–O154": 5.45, "H155–O112": 3.46, "H117–O124": 2.93, "O154–H155": 0.96, "O112–H117": 0.96, "Ti120–O124": 1.83}, "other_bonds_since_the_reactants": "Hf100–O154 formed"}, {"state": "saddle 1", "is": "a saddle", "energy_eV": -0.21, "lengths_Å": {"Ti120–O154": 5.31, "H155–O112": 2.58, "H117–O124": 1.24, "O154–H155": 0.97, "O112–H117": 1.19, "Ti120–O124": 2.02}, "angles_deg": {"H155–O154–Ti120": 16, "O124–Ti120–O154": 47, "O154–H155–O112": 150, "H117–O112–H155": 71, "O112–H117–O124": 145, "Ti120–O124–H117": 75}, "imaginary_wavenumber_per_cm": 987, "stiff_vibrations_per_cm": [1342, 1647, 1725, 2987, 3326, 3703], "bonded_neighbours_Å": {"O112": "H117 1.19, Hf97 2.12, Hf93 2.30, Ti120 2.14", "H117": "O112 1.19, O124 1.24, Ti120 2.08", "Ti120": "O135 1.82, O146 1.91, O108 1.92, O103 2.01, O124 2.02, O112 2.14, H117 2.08", "O124": "H117 1.24, C122 1.43, Ti120 2.02", "O154": "H155 0.97, H156 0.99, Hf100 2.35", "H155": "O154 0.97"}, "bader_charges_e": {"O112": -1.32, "H117": 0.63, "Ti120": 2.31, "O124": -1.2, "O154": -1.3, "H155": 0.65}, "gap_eV": {"r²SCAN+rVV10": 3.89, "HSE06-D3(BJ)": 5.19}, "dipole_e_Å": 0.55, "other_bonds_since_the_reactants": "Hf100–O154 formed"}, {"state": "intermediate 1", "is": "a minimum", "energy_eV": -0.98, "lengths_Å": {"Ti120–O154": 4.91, "H155–O112": 2.46, "H117–O124": 1.0, "O154–H155": 0.97, "O112–H117": 2.43, "Ti120–O124": 2.27}, "other_bonds_since_the_reactants": "Hf100–O154 formed"}, {"state": "saddle 2", "is": "a saddle", "energy_eV": -0.42, "lengths_Å": {"Ti120–O154": 4.23, "H155–O112": 1.16, "H117–O124": 1.01, "O154–H155": 1.35, "O112–H117": 2.43, "Ti120–O124": 2.22}, "angles_deg": {"H155–O154–Ti120": 18, "O124–Ti120–O154": 59, "O154–H155–O112": 170, "H117–O112–H155": 74, "O112–H117–O124": 94, "Ti120–O124–H117": 110}, "imaginary_wavenumber_per_cm": 670, "stiff_vibrations_per_cm": [1314, 1323, 1476, 1552, 2933, 3071, 3751], "bonded_neighbours_Å": {"O112": "H155 1.16, Ti120 2.06, Hf97 2.17, Hf93 2.33", "H117": "O124 1.01", "Ti120": "O135 1.80, O108 1.93, O146 1.94, O103 1.96, O112 2.06, O124 2.22", "O124": "H117 1.01, C122 1.45, Ti120 2.22", "O154": "H156 0.97, Hf100 2.19", "H155": "O112 1.16"}, "bader_charges_e": {"O112": -1.33, "H117": 0.65, "Ti120": 2.33, "O124": -1.22, "O154": -1.28, "H155": 0.65}, "gap_eV": {"r²SCAN+rVV10": 3.55, "HSE06-D3(BJ)": 4.83}, "dipole_e_Å": 0.62, "other_bonds_since_the_reactants": "Hf100–O154 formed"}, {"state": "intermediate 2", "is": "a minimum", "energy_eV": -0.56, "lengths_Å": {"Ti120–O154": 4.82, "H155–O112": 0.98, "H117–O124": 1.01, "O154–H155": 2.13, "O112–H117": 2.42, "Ti120–O124": 2.2}, "other_bonds_since_the_reactants": "Hf100–O154 formed"}, {"state": "saddle 3", "is": "a saddle", "energy_eV": -0.42, "lengths_Å": {"Ti120–O154": 4.23, "H155–O112": 1.16, "H117–O124": 1.01, "O154–H155": 1.35, "O112–H117": 2.42, "Ti120–O124": 2.21}, "angles_deg": {"H155–O154–Ti120": 18, "O124–Ti120–O154": 59, "O154–H155–O112": 170, "H117–O112–H155": 74, "O112–H117–O124": 94, "Ti120–O124–H117": 110}, "imaginary_wavenumber_per_cm": 691, "stiff_vibrations_per_cm": [1315, 1323, 1478, 1554, 2926, 3072, 3747], "bonded_neighbours_Å": {"O112": "H155 1.16, Ti120 2.07, Hf97 2.17, Hf93 2.33", "H117": "O124 1.01", "Ti120": "O135 1.81, O108 1.93, O146 1.94, O103 1.96, O112 2.07, O124 2.21", "O124": "H117 1.01, C122 1.46, Ti120 2.21", "O154": "H156 0.97, Hf100 2.19", "H155": "O112 1.16"}, "bader_charges_e": {"O112": -1.33, "H117": 0.66, "Ti120": 2.33, "O124": -1.23, "O154": -1.28, "H155": 0.65}, "gap_eV": {"r²SCAN+rVV10": 3.54, "HSE06-D3(BJ)": 4.82}, "dipole_e_Å": 0.61, "other_bonds_since_the_reactants": "Hf100–O154 formed"}, {"state": "intermediate 3", "is": "a minimum", "energy_eV": -0.98, "lengths_Å": {"Ti120–O154": 4.89, "H155–O112": 2.44, "H117–O124": 1.0, "O154–H155": 0.97, "O112–H117": 2.42, "Ti120–O124": 2.27}, "stiff_vibrations_per_cm": [1322, 1544, 1626, 3055, 3082, 3510, 3641], "bonded_neighbours_Å": {"O112": "Ti120 1.91, Hf97 2.08, Hf93 2.23", "H117": "O124 1.00", "Ti120": "O135 1.82, O112 1.91, O108 1.93, O146 1.99, O103 1.99, O124 2.27", "O124": "H117 1.00, C122 1.45, Ti120 2.27", "O154": "H155 0.97, H156 0.98, Hf100 2.35", "H155": "O154 0.97"}, "bader_charges_e": {"O112": -1.24, "H117": 0.67, "Ti120": 2.32, "O124": -1.24, "O154": -1.31, "H155": 0.68}, "gap_eV": {"r²SCAN+rVV10": 3.9, "HSE06-D3(BJ)": 5.2}, "dipole_e_Å": 0.58, "other_bonds_since_the_reactants": "Hf100–O154 formed"}, {"state": "saddle 4", "is": "a saddle", "energy_eV": -0.39, "lengths_Å": {"Ti120–O154": 4.24, "H155–O112": 2.61, "H117–O124": 0.97, "O154–H155": 0.99, "O112–H117": 2.3, "Ti120–O124": 2.23}, "angles_deg": {"H155–O154–Ti120": 66, "O124–Ti120–O154": 50, "O154–H155–O112": 102, "H117–O112–H155": 44, "O112–H117–O124": 98, "Ti120–O124–H117": 102}, "stiff_vibrations_per_cm": [1306, 1414, 1635, 3079, 3263, 3586, 3758], "bonded_neighbours_Å": {"O112": "Ti120 1.92, Hf97 2.08, Hf93 2.21", "H117": "O124 0.97", "Ti120": "O135 1.82, O108 1.91, O112 1.92, O146 1.98, O103 2.01, O124 2.23", "O124": "H117 0.97, C122 1.45, Ti120 2.23", "O154": "H156 0.97, H155 0.99", "H155": "O154 0.99"}, "bader_charges_e": {"O112": -1.24, "H117": 0.65, "Ti120": 2.32, "O124": -1.23, "O154": -1.3, "H155": 0.64}, "gap_eV": {"r²SCAN+rVV10": 3.9, "HSE06-D3(BJ)": 5.2}, "dipole_e_Å": 0.44}, {"state": "intermediate 4", "is": "a minimum", "energy_eV": -0.51, "lengths_Å": {"Ti120–O154": 3.76, "H155–O112": 2.63, "H117–O124": 1.01, "O154–H155": 1.0, "O112–H117": 2.49, "Ti120–O124": 2.16}}, {"state": "intermediate 5", "is": "a minimum", "energy_eV": -0.51, "lengths_Å": {"Ti120–O154": 3.76, "H155–O112": 2.63, "H117–O124": 1.01, "O154–H155": 1.0, "O112–H117": 2.5, "Ti120–O124": 2.18}}, {"state": "saddle 5", "is": "a saddle", "energy_eV": -0.23, "lengths_Å": {"Ti120–O154": 3.66, "H155–O112": 2.67, "H117–O124": 0.99, "O154–H155": 0.99, "O112–H117": 3.18, "Ti120–O124": 3.04}, "angles_deg": {"H155–O154–Ti120": 85, "O124–Ti120–O154": 47, "O154–H155–O112": 101, "H117–O112–H155": 38, "O112–H117–O124": 107, "Ti120–O124–H117": 83}, "stiff_vibrations_per_cm": [1320, 1506, 1641, 3030, 3183, 3303, 3755], "bonded_neighbours_Å": {"O112": "Ti120 1.92, Hf97 2.08, Hf93 2.18", "H117": "O124 0.99", "Ti120": "O135 1.82, O108 1.86, O112 1.92, O103 1.95, O146 1.97", "O124": "H117 0.99, C122 1.45", "O154": "H156 0.97, H155 0.99", "H155": "O154 0.99"}, "bader_charges_e": {"O112": -1.24, "H117": 0.67, "Ti120": 2.29, "O124": -1.25, "O154": -1.33, "H155": 0.68}, "gap_eV": {"r²SCAN+rVV10": 3.73, "HSE06-D3(BJ)": 5.1}, "dipole_e_Å": 0.27}, {"state": "intermediate 6", "is": "a minimum", "energy_eV": -0.73, "lengths_Å": {"Ti120–O154": 3.76, "H155–O112": 2.93, "H117–O124": 1.01, "O154–H155": 1.0, "O112–H117": 4.1, "Ti120–O124": 4.58}, "other_bonds_since_the_reactants": "Hf99–O124 formed"}, {"state": "intermediate 7", "is": "a minimum", "energy_eV": -0.57, "lengths_Å": {"Ti120–O154": 2.28, "H155–O112": 2.18, "H117–O124": 0.97, "O154–H155": 0.99, "O112–H117": 3.79, "Ti120–O124": 4.6}, "other_bonds_since_the_reactants": "Hf99–O124 formed"}, {"state": "saddle 6", "is": "a saddle", "energy_eV": -0.16, "lengths_Å": {"Ti120–O154": 2.08, "H155–O112": 1.2, "H117–O124": 0.98, "O154–H155": 1.23, "O112–H117": 3.57, "Ti120–O124": 4.46}, "angles_deg": {"H155–O154–Ti120": 74, "O124–Ti120–O154": 38, "O154–H155–O112": 144, "H117–O112–H155": 43, "O112–H117–O124": 146, "Ti120–O124–H117": 53}, "imaginary_wavenumber_per_cm": 934, "stiff_vibrations_per_cm": [1358, 1401, 1413, 1659, 3033, 3405, 3781], "bonded_neighbours_Å": {"O112": "H155 1.20, Hf97 2.08, Hf93 2.29, Ti120 2.10", "H117": "O124 0.98", "Ti120": "O135 1.85, O108 1.89, O146 1.93, O103 1.99, O154 2.08, O112 2.10, H155 2.10", "O124": "H117 0.98, C122 1.46, Hf99 2.39", "O154": "H156 0.96, H155 1.23, Ti120 2.08", "H155": "O112 1.20, O154 1.23, Ti120 2.10"}, "bader_charges_e": {"O112": -1.3, "H117": 0.66, "Ti120": 2.31, "O124": -1.23, "O154": -1.28, "H155": 0.64}, "gap_eV": {"r²SCAN+rVV10": 3.76, "HSE06-D3(BJ)": 5.05}, "dipole_e_Å": 0.59, "other_bonds_since_the_reactants": "Hf99–O124 formed"}, {"state": "the path's end", "is": "a minimum", "energy_eV": -0.78, "lengths_Å": {"Ti120–O154": 1.91, "H155–O112": 0.97, "H117–O124": 0.98, "O154–H155": 2.76, "O112–H117": 3.67, "Ti120–O124": 4.41}, "stiff_vibrations_per_cm": [1355, 1431, 3021, 3404, 3722, 3792], "bonded_neighbours_Å": {"O112": "H155 0.97, Ti120 2.11, Hf97 2.15, Hf93 2.34", "H117": "O124 0.98", "Ti120": "O135 1.82, O154 1.91, O146 1.93, O103 1.96, O108 2.06, O112 2.11", "O124": "H117 0.98, C122 1.47, Hf99 2.42", "O154": "H156 0.96, Ti120 1.91", "H155": "O112 0.97"}, "bader_charges_e": {"O112": -1.34, "H117": 0.66, "Ti120": 2.34, "O124": -1.22, "O154": -1.24, "H155": 0.67}, "gap_eV": {"r²SCAN+rVV10": 3.91, "HSE06-D3(BJ)": 5.22}, "dipole_e_Å": 0.6, "other_bonds_since_the_reactants": "Hf99–O124 formed"}, {"state": "the surface after the step", "is": "a minimum", "lengths_Å": {"Ti120–O154": 1.87, "H155–O112": 0.97, "O154–H155": 2.91}, "stiff_vibrations_per_cm": [3748, 3814], "bonded_neighbours_Å": {"O112": "H155 0.97, Ti120 2.12, Hf97 2.17, Hf93 2.32", "Ti120": "O135 1.81, O154 1.87, O146 1.93, O103 1.97, O112 2.12, O108 2.13", "O154": "H156 0.96, Ti120 1.87", "H155": "O112 0.97"}, "bader_charges_e": {"O112": -1.33, "Ti120": 2.33, "O154": -1.22, "H155": 0.66}, "gap_eV": {"r²SCAN+rVV10": 4.09, "HSE06-D3(BJ)": 5.41}, "band_edges_from_the_vacuum_eV": {"r²SCAN+rVV10": {"highest_filled": -6.34, "lowest_empty": -2.24}, "HSE06-D3(BJ)": {"highest_filled": -7.14, "lowest_empty": -1.73}}, "dipole_e_Å": 0.41}, {"state": "the leaving gas", "is": "a molecule of C₃H₈O", "lengths_Å": {"H117–O124": 0.96}, "stiff_vibrations_per_cm": [1335, 1385, 2952, 3785], "bonded_neighbours_Å": {"H117": "O124 0.96", "O124": "H117 0.96, C122 1.43"}, "bader_charges_e": {"H117": 0.61, "O124": -1.18}, "homo_lumo_gap_eV": {"r²SCAN+rVV10": 6.25, "HSE06-D3(BJ)": 6.88}}]}, "structures": {"about": "Positions in Å of the reacting groups and the atoms that hold them, with the vacuum along +z. The slab is periodic in its plane, so two bonded atoms may be printed a cell apart. The minima and saddles are r²SCAN+rVV10's.", "the path's start": "Hf93 6.69 7.93 15.47; Hf97 8.84 10.57 15.72; Hf99 3.66 5.39 15.79; Hf100 8.86 5.45 15.87; O103 5.64 9.55 16.16; O108 7.43 11.59 16.74; O112 7.97 9.07 17.04; H117 8.44 8.38 17.52; Ti120 6.37 10.15 17.91; C121 5.07 6.62 19.80; C122 6.01 7.81 19.85; C123 7.47 7.36 19.91; O124 5.78 8.61 18.71; H125 4.03 6.95 19.71; H126 5.31 6.00 18.93; H127 5.16 6.01 20.70; H128 5.79 8.42 20.74; H129 7.67 6.73 19.04; H130 8.13 8.24 19.91; H131 7.65 6.80 20.83; O135 7.30 10.79 19.34; O146 4.72 11.18 17.89; O154 10.06 6.14 17.83; H155 9.77 6.58 18.64; H156 11.02 6.35 17.64", "saddle 1": "Hf93 6.70 7.95 15.49; Hf97 8.85 10.51 15.76; Hf99 3.68 5.39 15.77; Hf100 8.84 5.46 15.87; O103 5.59 9.55 16.20; O108 7.42 11.62 16.74; O112 7.96 9.08 17.04; H117 7.40 8.52 17.94; Ti120 6.45 10.36 17.83; C121 5.31 7.08 20.21; C122 6.45 8.06 19.99; C123 7.81 7.42 20.23; O124 6.37 8.51 18.64; H125 4.35 7.56 20.01; H126 5.43 6.22 19.54; H127 5.30 6.72 21.25; H128 6.34 8.93 20.65; H129 7.94 6.55 19.58; H130 8.61 8.14 20.03; H131 7.90 7.09 21.27; O135 7.28 10.97 19.33; O146 4.71 11.15 17.94; O154 9.86 6.30 17.82; H155 9.45 7.17 17.93; H156 10.83 6.45 17.65", "saddle 2": "Hf93 6.68 7.93 15.35; Hf97 8.87 10.50 15.72; Hf99 3.70 5.38 15.75; Hf100 8.81 5.55 15.99; O103 5.64 9.50 16.12; O108 7.46 11.49 16.82; O112 8.03 8.92 16.96; H117 6.42 7.35 17.90; Ti120 6.54 10.08 17.76; C121 4.72 6.40 19.70; C122 5.78 7.49 19.78; C123 7.11 6.97 20.28; O124 5.95 8.05 18.45; H125 3.78 6.79 19.30; H126 5.07 5.59 19.05; H127 4.53 5.98 20.69; H128 5.43 8.32 20.39; H129 7.49 6.17 19.64; H130 7.86 7.77 20.29; H131 7.00 6.59 21.30; O135 7.28 10.41 19.38; O146 4.81 10.94 17.94; O154 9.30 6.88 17.66; H155 8.66 8.03 17.37; H156 10.23 7.05 17.86", "saddle 3": "Hf93 6.68 7.93 15.35; Hf97 8.87 10.50 15.72; Hf99 3.71 5.38 15.75; Hf100 8.81 5.55 15.99; O103 5.64 9.50 16.12; O108 7.45 11.50 16.81; O112 8.04 8.92 16.96; H117 6.45 7.37 17.91; Ti120 6.54 10.09 17.77; C121 4.92 6.31 19.72; C122 5.86 7.50 19.80; C123 7.23 7.14 20.34; O124 5.98 8.07 18.47; H125 3.95 6.59 19.30; H126 5.36 5.54 19.09; H127 4.76 5.88 20.71; H128 5.41 8.30 20.40; H129 7.69 6.37 19.72; H130 7.88 8.02 20.33; H131 7.14 6.77 21.36; O135 7.29 10.46 19.36; O146 4.80 10.93 17.94; O154 9.31 6.89 17.66; H155 8.67 8.04 17.36; H156 10.24 7.06 17.86", "saddle 4": "Hf93 6.73 7.98 15.48; Hf97 8.85 10.53 15.74; Hf99 3.73 5.39 15.75; Hf100 8.84 5.41 15.76; O103 5.55 9.50 16.17; O108 7.40 11.63 16.76; O112 7.90 9.14 16.96; H117 6.96 7.80 18.58; Ti120 6.55 10.24 17.75; C121 5.07 6.25 19.50; C122 5.40 7.70 19.80; C123 6.24 7.88 21.05; O124 6.10 8.26 18.66; H125 4.40 6.17 18.64; H126 5.98 5.68 19.31; H127 4.55 5.80 20.36; H128 4.48 8.29 19.87; H129 7.17 7.31 20.95; H130 6.50 8.93 21.19; H131 5.70 7.51 21.93; O135 7.34 10.74 19.32; O146 4.75 11.03 17.94; O154 9.12 6.99 18.63; H155 8.42 6.78 17.97; H156 9.44 7.85 18.32", "saddle 5": "Hf93 6.74 7.96 15.50; Hf97 8.85 10.51 15.75; Hf99 3.73 5.39 15.76; Hf100 8.84 5.41 15.74; O103 5.50 9.43 16.25; O108 7.40 11.65 16.80; O112 7.84 9.15 16.96; H117 5.94 7.55 18.94; Ti120 6.48 10.30 17.68; C121 3.93 5.92 19.70; C122 4.26 7.39 19.92; C123 5.01 7.60 21.22; O124 5.02 7.88 18.79; H125 3.32 5.78 18.81; H126 4.86 5.36 19.60; H127 3.39 5.51 20.56; H128 3.33 7.97 19.92; H129 5.90 6.97 21.26; H130 5.34 8.64 21.32; H131 4.37 7.36 22.07; O135 7.10 10.30 19.39; O146 4.71 11.15 17.87; O154 7.61 7.18 19.23; H155 7.69 6.85 18.30; H156 7.91 8.10 19.16", "saddle 6": "Hf93 6.73 7.97 15.47; Hf97 8.89 10.52 15.72; Hf99 3.73 5.44 15.89; Hf100 8.77 5.43 15.77; O103 5.57 9.46 16.28; O108 7.42 11.61 16.72; O112 7.99 9.13 16.99; H117 5.70 6.50 17.74; Ti120 6.49 10.37 17.80; C121 3.07 5.95 19.61; C122 4.44 6.51 19.29; C123 5.54 5.93 20.16; O124 4.76 6.25 17.89; H125 2.31 6.43 19.00; H126 3.04 4.88 19.41; H127 2.86 6.13 20.67; H128 4.44 7.60 19.41; H129 5.54 4.84 20.11; H130 6.52 6.29 19.83; H131 5.39 6.23 21.20; O135 7.31 11.02 19.32; O146 4.71 11.08 17.95; O154 6.65 8.55 18.79; H155 7.58 8.58 17.98; H156 7.00 8.76 19.66", "the path's end": "Hf93 6.73 7.93 15.46; Hf97 8.87 10.57 15.71; Hf99 3.72 5.43 15.90; Hf100 8.81 5.41 15.76; O103 5.62 9.51 16.18; O108 7.41 11.55 16.71; O112 8.01 9.10 17.03; H117 5.30 6.82 18.02; Ti120 6.39 10.18 17.86; C121 2.74 5.55 19.56; C122 4.01 6.35 19.39; C123 5.07 5.95 20.41; O124 4.57 6.17 18.05; H125 1.98 5.88 18.86; H126 2.91 4.49 19.41; H127 2.38 5.71 20.58; H128 3.79 7.42 19.49; H129 5.25 4.88 20.37; H130 6.02 6.46 20.22; H131 4.73 6.22 21.42; O135 7.32 10.78 19.31; O146 4.70 11.12 17.92; O154 5.90 8.53 18.66; H155 8.39 8.34 17.48; H156 6.34 8.43 19.52"}, "notes_on_the_results": {"doubts": ["In the adsorbed complex, from which the barrier counts, the gas is bonded to Hf99 and not to the reacting site. It binds there by 1.05 eV in r²SCAN+rVV10, so much of that value may be its release, and not the reaction's own barrier."]}, "run_times": ["search for the lowest product with the learned potential PET-MAD and D3(BJ), 2 runs (156 to 165 atoms): 581 to 1,382 s each on 16 vCPUs (AMD EPYC, Intel Xeon).", "first guesses at the step's saddles with the learned potential PET-MAD and D3(BJ), 2 runs (156 to 165 atoms): 911 to 1,026 s each on 16 vCPUs (AMD EPYC).", "relaxations with a learned potential, and not DFT, 3 runs (144 to 156 atoms): 20 to 88 s each on one shared H100.", "checks of the proposed structures with the learned potential PET-MAD and D3(BJ), 3 runs (156 to 165 atoms): 81 to 511 s each on 8 vCPUs (AMD EPYC).", "r²SCAN+rVV10 relaxation in VASP, with the learned potential PET-MAD choosing the steps, 15 runs (120 to 156 atoms): 458 to 1,462 s each on 32 vCPUs (AMD EPYC, Intel Xeon).", "r²SCAN+rVV10 single point in VASP, after a rough start in RPBE, 30 runs (120 to 156 atoms): 559 to 2,830 s each on 32 vCPUs (AMD EPYC, Intel Xeon).", "r²SCAN+rVV10 relaxation of a molecule in VASP, with the learned potential PET-MAD choosing the steps, 5 runs (3 to 45 atoms): 92 to 8,693 s each on 8 vCPUs (AMD EPYC, Intel Xeon).", "r²SCAN+rVV10 single point of a molecule in VASP, after a rough start in RPBE, 4 runs (3 to 45 atoms): 86 to 756 s each on 8 vCPUs (AMD EPYC, Intel Xeon).", "relaxations with the learned potential PET-MAD and D3(BJ), 2 runs (144 to 153 atoms): 243 to 452 s each on 16 vCPUs (AMD EPYC, Intel Xeon).", "search for the step's paths with the learned potential PET-MAD and D3(BJ) (156 atoms): 7,928 s on 16 vCPUs (AMD EPYC).", "searches for saddles and their ends with a learned potential, and not DFT, 3 runs (156 atoms): 42 to 900 s each on one shared H100.", "turning groups about their bonds, with no energies: 4 s on 4 vCPUs (AMD EPYC).", "r²SCAN+rVV10 search for saddles and their ends in VASP, with the learned potential PET-MAD choosing the steps (156 atoms): 63,723 s on 32 vCPUs (AMD EPYC).", "rev-vdW-DF2 single point in VASP, after a rough start in RPBE, 12 runs (144 to 156 atoms): 736 to 2,198 s each on 16 vCPUs (AMD EPYC, Intel Xeon).", "RPBE single point in VASP, after a rough start in RPBE, 12 runs (144 to 156 atoms): 555 to 1,095 s each on 16 vCPUs (AMD EPYC, Intel Xeon).", "HSE06-D3(BJ) single point in VASP, after a rough start in RPBE, 12 runs (144 to 156 atoms): 3,828 to 15,274 s each on 32 vCPUs (AMD EPYC, Intel Xeon).", "rev-vdW-DF2 single point of a molecule in VASP, after a rough start in RPBE, 2 runs (3 to 12 atoms): 31 to 83 s each on 8 vCPUs (AMD EPYC).", "RPBE single point of a molecule in VASP, after a rough start in RPBE, 2 runs (3 to 12 atoms): 17 to 37 s each on 8 vCPUs (AMD EPYC).", "HSE06-D3(BJ) single point of a molecule in VASP, after a rough start in RPBE, 2 runs (3 to 12 atoms): 25 to 55 s each on 8 vCPUs (AMD EPYC).", "r²SCAN+rVV10 force constants by finite differences in VASP, 11 runs (144 to 156 atoms): 7,843 to 21,414 s each on 32 vCPUs (AMD EPYC, Intel Xeon).", "r²SCAN+rVV10 force constants by finite differences in VASP, 2 runs (3 to 12 atoms): 363 to 1,207 s each on 8 vCPUs (AMD EPYC)."]}